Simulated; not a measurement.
{"formula": "LiBaAs", "space_group": "P-6m2", "property": "refractive index and optical absorption", "method": {"name": "r²SCAN+rVV10 by independent particles, moved to HSE06's gap, without excitons, local fields, phonons or spin–orbit coupling", "program": "dft", "known_error": "In our tests on 54 crystals with direct gaps over 1.2 eV, it missed the refractive index measured below the gap by 3% on average, while Abbe numbers were about a quarter too high, and absorption near the edge was often only half the measured."}, "notes": ["The onsets share the error of HSE06's gap. In our tests on 150 semiconductors to which it gave 1 to 4 eV, HSE06 missed the measured gap by 0.3 eV on average, and was up to about 1 eV too narrow in ionic ones.", "The remaining notes are on the crystal's structure and ground state.", "A real form can lie above another if it is made at high pressure or temperature. DFT can also misrank two forms, as r²SCAN puts rutile above anatase, and hcp Co above bcc."], "caution": "Some of these results are doubtful; see the notes after them.", "structure": {"cell": {"a": 4.506, "c": 4.571}, "sites": [["Li", "1a", 0, 0, 0], ["Ba", "1d", "1/3", "2/3", 0.5], ["As", "1e", "2/3", "1/3", 0]], "relaxed_in": "r²SCAN+rVV10", "starting_structure": "a calculated one from the Materials Project"}, "values": {"refractive_index_at_long_wavelengths": 2.86, "electronic_permittivity": 8.18, "refractive_index_at_589_nm": 3.59, "refractive_index_at_589_nm_by_polarisation": {"across c": 3.61, "along c": 3.57}, "birefringence_at_long_wavelengths": 0.349, "birefringence_at_589_nm": 0.042, "abbe_number": null, "onset_of_direct_absorption_at_1_per_μm_eV": 1.24, "onset_above_band_gap_eV": 0.02, "onset_of_direct_absorption_at_10_per_μm_eV": 2.17, "direct_absorption_at_589_nm_per_μm": 5.9, "efficiency_of_an_ideal_solar_cell_0.5_μm_thick_by_direct_absorption_percent": 31.8}, "ground_state": {"method": "r²SCAN+rVV10", "program": "dft", "energy_above_hull_meV_per_atom": 44, "magnetic_order": "none"}, "notes_on_the_results": {"notes": ["Every transition is moved up by 0.28 eV, which makes the least direct gap 1.22 eV, as in HSE06. That is also its band gap.", "The transition across r²SCAN+rVV10's least direct gap, at Γ, is allowed: its Kane energy 2|p|²/m is 3.40 eV, as a mean over polarisations (0.00 across c and 10 along c).", "Some polarisation reaches 1 per μm at 1.22 eV, and at 2.07 eV all of them do, a spread of 0.85 eV. By axis, it is first reached at 2.07 eV across c and 1.22 eV along c.", "Up to 8 eV, the mean ε₂, smoothed, has peaks of 9.4 at 2.9 eV, 10 at 4.0 eV and 11 at 4.5 eV.", "Light of 589 nm lies above the direct gap, so the index there is the real part of a complex one, which we haven't tested and which can change fast with the wavelength. The mean index rises by 0.5557 from 656 to 486 nm, for an Abbe number of 4.7, which doesn't count, since the crystal absorbs at or near those wavelengths.", "Sunlight (AM1.5G) offers 38.8 mA/cm² above the band gap of 1.22 eV, of which a film 500 nm thick on a mirror, with no reflection at its front, absorbs 37.2. With only the radiative loss of a perfect absorber with that gap, a film's efficiency would be 31.8%.", "The remaining notes are on the crystal's structure and ground state.", "The crystal lies 44 meV per atom above another structure of this formula, one built by analogy with a form of LiBaP, in space group P6_3/mmc.", "At its size, the gap in r²SCAN+rVV10 is typically 20 to 40% too narrow, by our tests, and can be under half the real one."]}, "run_times": {"this_property": ["HSE06 single point with band energies (3 atoms, 6×6×6 k-mesh, bands at 1 k-point): 29 s on 16 vCPUs (Intel Xeon).", "r²SCAN+rVV10 single point with independent-particle optics, 2 runs (3 atoms, 8×8×8 k-mesh): 11 s (1 k-point for the optics, 11 empty bands) and 48 s (21 empty bands) on 4 vCPUs (AMD EPYC).", "Together these used 12 vCPU-minutes."]}}